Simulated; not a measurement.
{"formula": "SrAgGa3", "space_group": "I4mm", "property": "Bader charges", "method": {"name": "r²SCAN, with Bader's analysis of the density", "program": "our DFT code", "known_error": "In our tests on over 100 crystals, our DFT code's and VASP's mean charges of an element differed by 0.01 e in the median, and by about 0.3 e at most, in perchlorates, where our DFT code's match a calculation with all the electrons."}, "notes": ["Sites are numbered by element in the order of the structure's list, and are given only where an element's atoms differ by 0.05 e or more.", "A Bader charge is not an oxidation state: in a salt it's usually smaller, and in an alloy it also counts how the atoms share the space.", "Our own script averages the atoms' charges, and gives any maximum of the density on a bond between two like atoms of a non-metal or metalloid to those atoms.", "Electrons between the atoms, as in an electride, count as an atom's unless the density has a maximum there."], "structure": {"cell": {"a": 4.343, "c": 11.306}, "sites": [["Sr", "2a", 0, 0, 0], ["Ag", "2a", 0, 0, 0.3821], ["Ga", "2a", 0, 0, 0.613], ["Ga", "4b", 0, 0.5, 0.2466]], "relaxed_in": "r²SCAN", "starting_structure": "a calculated one from the Alexandria database"}, "values": {"mean_charges_e": {"Sr": 1.39, "Ag": -0.73, "Ga": -0.22}, "charges_of_unlike_sites_e": {"Ga1": -0.44, "Ga2": -0.11}, "mean_basin_volumes_Å3": {"Sr": 19.4, "Ag": 24.4, "Ga": 21.0}}, "ground_state": {"method": "r²SCAN", "program": "our DFT code", "energy_above_hull_meV_per_atom": 21, "magnetic_order": "none"}, "notes_on_the_results": {"notes": ["The remaining notes are on the crystal's structure and ground state.", "The crystal lies 21 meV per atom above another structure of this formula, one built by analogy with a form of SrCdGa₃, in space group I-4m2."]}, "run_times": {"this_property": ["Our DFT code, r²SCAN single point with Bader charges (5 atoms, 864 k-points): 30 s on 4 vCPUs (Intel Xeon)."]}}